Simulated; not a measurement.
{"material": "Pd(111) on HfO₂(111) (baddeleyite structure)", "family": "metal films on oxides and halides", "design": {"metal": "Pd(111)", "substrate": "HfO2(111)"}, "interface": "Pd(111) on HfO₂(111) (baddeleyite structure)", "metal_structure": "fcc", "model": "A clean film on a clean face, at 0 K. It is strained to a common cell with at least six of its atoms to a layer, and never to a smaller one or a multiple of that, even where the two lattices match, so it usually meets the face at many different sites. The work of adhesion is the work to part them, or twice the metal's surface energy if that is less. The contact angle follows from it by the Young–Dupré equation.", "method": "r²SCAN+rVV10 with PAW at 450 eV, in the DFT code. The learned potential PET-MAD searched for the face's reconstruction and the film's placing, and DFT relaxed the lowest that it found, with the ceramic's lower half held and the film's outer layers rigid. There is no dipole correction. Each material's crystal and surface energy, and an insulator's band edges, were calculated once beforehand, and aren't among this design's timed runs.", "check_against_measurements": {"summary": "The work of adhesion was compared with published wetting, mostly read at second hand (Harding 1970, Ogino 1973, Li 1992, Gladkikh 2015, and others). Nearly all is of liquid drops, whose works were divided by 0.78, the median ratio of the liquids' measured tensions to the calculated surface energies. On 46 pairs, changes were 0.73 J/m² off, against 0.84 for predicting none, but changes of substrate alone were no better than predicting none, and Fe, Co and Ni on silica came out about 1 J/m² too low. So the least change is supported only for a change of metal. A single contact angle, fitted to all pairs, does better, at 0.60. Pairs that reacted in the laboratory were left out, though some are allowed here, such as Ti on MgO. The angle was not scored, and the height and the barrier are unchecked. Three pairs that were found later, on Y₂O₃ and BaTiO₃, were missed by 0.4 to 0.6 J/m², and leave those figures nearly as they are. Only 16 of the listed crystals were compared, so the rest are unchecked, as are films of Sb, Bi and compounds.", "properties": {"work of adhesion": {"bar": "missed, with an error in a change of 0.73 J/m² where at most 0.45 was allowed, and 73% of signs right where 80% were needed", "least_change_taken_as_resolved": "0.8 J/m²"}}, "failed": {"a work of adhesion's change between two substrates": "an error in a change of 0.68 J/m², against a bar of 0.45 and 0.60 for predicting no change"}}, "work_of_adhesion_J_per_m2": 1.28, "work_to_part_J_per_m2": 1.28, "work_to_part_before_sides_relax_J_per_m2": 1.5, "work_to_part_by_PET_MAD_J_per_m2": 0.83, "given_back_as_sides_relax_J_per_m2": {"film": 0.05, "ceramic": 0.17}, "contact_angle_degrees": 109, "metal_surface_energy_J_per_m2": 1.89, "ceramic_surface_energy_mean_of_both_faces_J_per_m2": 1.7, "first_layer_above_highest_ceramic_atom_angstrom": 1.76, "first_layer_to_nearest_ceramic_atom": {"Pd–O": {"least_angstrom": 2.02, "mean_angstrom": 2.55, "film_atoms": 15, "film_atoms_near_the_least": 7, "near_means_within_angstrom": 0.35}, "Pd–Hf": {"least_angstrom": 2.87, "mean_angstrom": 3.15, "film_atoms": 15, "film_atoms_near_the_least": 10, "near_means_within_angstrom": 0.35}}, "in_the_top_angstrom_of_a_cell_of_the_bare_face": "4 O and 1 Hf", "area_angstrom2": 97.4, "film_principal_strains": [0.0502, -0.0572], "angle_as_laid_between_film_shortest_in_plane_bond_and_face_shortest_repeat_degrees": 27.7, "k_mesh": [4, 2, 1], "electron_barrier_with_HSE06_edges_eV": 2.47, "ceramic_HSE06_gap_on_its_mesh_eV": 5.71, "barrier_range_over_the_middle_atoms_eV": 0.94, "barrier_definition": "The bulk's HSE06 conduction edge, lined up on the electrostatic potential at the slab's middle atoms, less the slab's r²SCAN+rVV10 Fermi level. The range is the span of those atoms' line-ups. That span is between single sites of a thin, relaxed slab, and isn't the mean's error. In 173 test designs the innermost atoms alone moved the mean by at most about 0.25 eV.", "bulk_HSE06_and_r2SCAN_edges_seconds_on_16_CPUs": 60, "crystals": ["HfO₂ is indexed in P21/c, with a = 5.092 Å, b = 5.184 Å, c = 5.259 Å, β = 99.3°, as DFT relaxed it."], "structure_relaxed_by_PET_MAD": {"cell_angstrom": [[-3.101, 6.702, 0.0], [-11.432, -6.702, 0.0], [0.0, 0.0, 27.392]], "elements": ["O", "O", "O", "O", "O", "O", "O", "O", "Hf", "Hf", "Hf", "Hf", "Hf", "Hf", "Hf", "Hf", "O", "O", "O", "O", "O", "O", "O", "O", "O", "O", "O", "O", "O", "O", "O", "O", "Hf", "Hf", "Hf", "Hf", "Hf", "Hf", "Hf", "Hf", "O", "O", "O", "O", "O", "O", "O", "O", "O", "O", "O", "O", "O", "O", "O", "O", "Hf", "Hf", "Hf", "Hf", "Hf", "Hf", "Hf", "Hf", "O", "O", "O", "O", "O", "O", "O", "O", "Pd", "Pd", "Pd", "Pd", "Pd", "Pd", "Pd", "Pd", "Pd", "Pd", "Pd", "Pd", "Pd", "Pd", "Pd", "Pd", "Pd", "Pd", "Pd", "Pd", "Pd", "Pd", "Pd", "Pd", "Pd", "Pd", "Pd", "Pd", "Pd", "Pd", "Pd", "Pd", "Pd", "Pd", "Pd", "Pd", "Pd", "Pd", "Pd", "Pd", "Pd", "Pd", "Pd", "Pd", "Pd", "Pd", "Pd", "Pd", "Pd", "Pd", "Pd", "Pd", "Pd", "Pd", "Pd", "Pd", "Pd", "Pd", "Pd", "Pd"], "positions_angstrom": [[-3.96, 3.54, 5.5], [-8.126, -3.162, 5.5], [-8.328, 2.864, 5.762], [-12.493, -3.838, 5.762], [-3.152, -1.296, 5.832], [-10.419, -1.296, 5.832], [-6.62, -0.48, 6.024], [-13.886, -0.48, 6.024], [-4.305, 5.24, 6.432], [-8.47, -1.462, 6.432], [-4.905, -1.871, 6.506], [-12.171, -1.871, 6.506], [-2.942, 2.302, 6.684], [-10.209, 2.302, 6.684], [-6.9, 1.568, 6.77], [-11.066, -5.134, 6.77], [-1.537, 0.674, 7.08], [-8.804, 0.674, 7.08], [-4.849, 1.566, 7.152], [-9.015, -5.136, 7.152], [-2.656, 4.088, 7.614], [-6.821, -2.614, 7.614], [-6.973, 3.426, 7.744], [-11.138, -3.276, 7.744], [-4.659, -0.916, 8.302], [-11.925, -0.916, 8.302], [-4.828, 5.121, 8.471], [-8.993, -1.581, 8.471], [-6.836, 0.906, 8.705], [-11.001, -5.796, 8.705], [-2.926, 1.838, 8.887], [-10.193, 1.838, 8.887], [-4.829, 0.87, 9.251], [-12.096, 0.87, 9.251], [-1.436, 0.379, 9.336], [-8.703, 0.379, 9.336], [-6.686, 4.411, 9.484], [-10.852, -2.291, 9.484], [-3.265, 3.921, 9.62], [-7.416, -2.777, 9.617], [-5.143, 2.952, 9.964], [-9.293, -3.74, 9.956], [-5.431, -2.808, 10.187], [-12.699, -2.846, 10.158], [-3.27, -0.368, 10.362], [-10.55, -0.347, 10.354], [-3.438, 5.72, 10.524], [-7.612, -0.976, 10.52], [-1.161, 1.339, 11.156], [-8.396, 1.368, 11.126], [-5.401, 0.712, 11.256], [-12.706, 0.752, 11.247], [-3.253, 3.236, 11.689], [-7.411, -3.415, 11.693], [-6.595, 4.068, 11.796], [-10.739, -2.585, 11.752], [-8.494, 3.142, 12.166], [-12.656, -3.512, 12.137], [-5.117, 2.562, 12.154], [-9.287, -4.087, 12.124], [-0.043, -0.051, 12.331], [-7.311, -0.073, 12.322], [-3.808, -0.545, 12.392], [-11.106, -0.504, 12.379], [-5.692, -1.434, 12.764], [-12.962, -1.426, 12.652], [-1.825, -0.758, 12.962], [-9.121, -0.616, 12.967], [-6.945, 1.836, 13.08], [-11.131, -4.766, 13.063], [-4.035, 1.231, 13.331], [-11.274, 1.295, 13.232], [-16.006, -1.471, 14.976], [-18.542, -0.135, 15.244], [-13.716, -0.176, 15.174], [-16.285, 1.208, 15.204], [-15.724, -4.134, 15.081], [-11.431, 1.205, 15.252], [-14.008, 2.516, 15.107], [-13.418, -2.838, 14.984], [-9.169, 2.574, 15.048], [-11.706, 3.849, 15.03], [-11.18, -1.506, 15.125], [-6.883, 3.919, 15.102], [-9.414, 5.245, 14.984], [-8.897, -0.184, 15.071], [-6.641, 1.259, 15.15], [-15.07, -2.641, 17.266], [-17.596, -1.326, 17.398], [-12.746, -1.356, 17.416], [-15.307, 0.009, 17.418], [-17.885, 1.38, 17.453], [-10.451, -0.026, 17.419], [-13.012, 1.328, 17.424], [-15.59, 2.704, 17.384], [-8.202, 1.346, 17.378], [-10.728, 2.693, 17.409], [-13.269, 3.991, 17.364], [-5.904, 2.707, 17.407], [-8.461, 4.048, 17.367], [-10.99, 5.361, 17.331], [-8.762, 6.739, 17.384], [-14.051, -3.88, 19.646], [-16.609, -2.54, 19.646], [-11.765, -2.54, 19.646], [-14.323, -1.199, 19.646], [-16.881, 0.141, 19.646], [-9.478, -1.199, 19.646], [-12.036, 0.141, 19.646], [-14.594, 1.481, 19.646], [-7.192, 0.141, 19.646], [-9.75, 1.481, 19.646], [-12.308, 2.822, 19.646], [-4.906, 1.481, 19.646], [-7.464, 2.822, 19.646], [-10.022, 4.162, 19.646], [-7.735, 5.503, 19.646], [-15.938, -1.199, 21.892], [-18.496, 0.141, 21.892], [-13.651, 0.141, 21.892], [-16.209, 1.481, 21.892], [-15.666, -3.88, 21.892], [-11.365, 1.481, 21.892], [-13.923, 2.822, 21.892], [-13.38, -2.54, 21.892], [-9.079, 2.822, 21.892], [-11.637, 4.162, 21.892], [-11.093, -1.199, 21.892], [-6.792, 4.162, 21.892], [-9.35, 5.503, 21.892], [-8.807, 0.141, 21.892], [-6.52, 1.481, 21.892]]}, "structure_relaxed_by_DFT": {"cell_angstrom": [[-3.101, 6.702, 0.0], [-11.432, -6.702, 0.0], [0.0, 0.0, 27.392]], "elements": ["O", "O", "O", "O", "O", "O", "O", "O", "Hf", "Hf", "Hf", "Hf", "Hf", "Hf", "Hf", "Hf", "O", "O", "O", "O", "O", "O", "O", "O", "O", "O", "O", "O", "O", "O", "O", "O", "Hf", "Hf", "Hf", "Hf", "Hf", "Hf", "Hf", "Hf", "O", "O", "O", "O", "O", "O", "O", "O", "O", "O", "O", "O", "O", "O", "O", "O", "Hf", "Hf", "Hf", "Hf", "Hf", "Hf", "Hf", "Hf", "O", "O", "O", "O", "O", "O", "O", "O", "Pd", "Pd", "Pd", "Pd", "Pd", "Pd", "Pd", "Pd", "Pd", "Pd", "Pd", "Pd", "Pd", "Pd", "Pd", "Pd", "Pd", "Pd", "Pd", "Pd", "Pd", "Pd", "Pd", "Pd", "Pd", "Pd", "Pd", "Pd", "Pd", "Pd", "Pd", "Pd", "Pd", "Pd", "Pd", "Pd", "Pd", "Pd", "Pd", "Pd", "Pd", "Pd", "Pd", "Pd", "Pd", "Pd", "Pd", "Pd", "Pd", "Pd", "Pd", "Pd", "Pd", "Pd", "Pd", "Pd", "Pd", "Pd", "Pd", "Pd"], "positions_angstrom": [[-3.96, 3.54, 5.5], [-8.126, -3.162, 5.5], [-8.328, 2.864, 5.762], [-12.493, -3.838, 5.762], [-3.152, -1.296, 5.832], [-10.419, -1.296, 5.832], [-6.62, -0.48, 6.024], [-13.886, -0.48, 6.024], [-4.305, 5.24, 6.432], [-8.47, -1.462, 6.432], [-4.905, -1.871, 6.506], [-12.171, -1.871, 6.506], [-2.942, 2.302, 6.684], [-10.209, 2.302, 6.684], [-6.9, 1.568, 6.77], [-11.066, -5.134, 6.77], [-1.537, 0.674, 7.08], [-8.804, 0.674, 7.08], [-4.849, 1.566, 7.152], [-9.015, -5.136, 7.152], [-2.656, 4.088, 7.614], [-6.821, -2.614, 7.614], [-6.973, 3.426, 7.744], [-11.138, -3.276, 7.744], [-4.659, -0.916, 8.302], [-11.925, -0.916, 8.302], [-4.828, 5.121, 8.471], [-8.993, -1.581, 8.471], [-6.836, 0.906, 8.705], [-11.001, -5.796, 8.705], [-2.926, 1.838, 8.887], [-10.193, 1.838, 8.887], [-4.829, 0.87, 9.251], [-12.096, 0.87, 9.251], [-1.436, 0.379, 9.336], [-8.703, 0.379, 9.336], [-6.686, 4.411, 9.484], [-10.852, -2.291, 9.484], [-3.261, 3.921, 9.619], [-7.412, -2.782, 9.621], [-5.151, 2.95, 9.953], [-9.298, -3.742, 9.949], [-5.431, -2.795, 10.175], [-12.705, -2.831, 10.139], [-3.272, -0.36, 10.352], [-10.549, -0.343, 10.342], [-3.458, 5.708, 10.524], [-7.624, -0.988, 10.518], [-1.14, 1.352, 11.122], [-8.372, 1.378, 11.102], [-5.406, 0.703, 11.237], [-12.713, 0.74, 11.227], [-3.249, 3.2, 11.662], [-7.402, -3.462, 11.672], [-6.59, 4.077, 11.777], [-10.747, -2.596, 11.726], [-8.491, 3.146, 12.174], [-12.661, -3.52, 12.129], [-5.124, 2.563, 12.124], [-9.287, -4.096, 12.12], [-0.039, -0.049, 12.323], [-7.312, -0.07, 12.31], [-3.825, -0.544, 12.375], [-11.118, -0.532, 12.36], [-5.71, -1.439, 12.723], [-12.985, -1.445, 12.616], [-1.845, -0.702, 12.924], [-9.13, -0.611, 12.907], [-6.935, 1.843, 13.051], [-11.139, -4.77, 13.037], [-4.063, 1.232, 13.297], [-11.326, 1.253, 13.211], [-15.989, -1.484, 14.927], [-18.512, -0.168, 15.212], [-13.701, -0.167, 15.121], [-16.271, 1.206, 15.149], [-15.695, -4.15, 15.032], [-11.417, 1.215, 15.228], [-13.998, 2.534, 15.078], [-13.391, -2.839, 14.942], [-9.163, 2.577, 14.978], [-11.693, 3.854, 14.976], [-11.157, -1.485, 15.094], [-6.872, 3.905, 15.053], [-9.4, 5.241, 14.97], [-8.885, -0.173, 15.03], [-6.624, 1.248, 15.115], [-15.062, -2.648, 17.215], [-17.582, -1.334, 17.354], [-12.746, -1.355, 17.358], [-15.307, 0.002, 17.349], [-17.881, 1.378, 17.391], [-10.452, -0.018, 17.375], [-13.019, 1.335, 17.381], [-15.585, 2.704, 17.338], [-8.201, 1.353, 17.322], [-10.718, 2.703, 17.357], [-13.26, 3.994, 17.31], [-5.895, 2.707, 17.346], [-8.452, 4.053, 17.315], [-10.992, 5.366, 17.288], [-8.76, 6.739, 17.334], [-14.056, -3.87, 19.581], [-16.614, -2.53, 19.581], [-11.77, -2.53, 19.581], [-14.328, -1.19, 19.581], [-16.886, 0.151, 19.581], [-9.483, -1.19, 19.581], [-12.041, 0.151, 19.581], [-14.599, 1.491, 19.581], [-7.197, 0.151, 19.581], [-9.755, 1.491, 19.581], [-12.313, 2.832, 19.581], [-4.911, 1.491, 19.581], [-7.469, 2.832, 19.581], [-10.027, 4.172, 19.581], [-7.74, 5.512, 19.581], [-15.943, -1.19, 21.828], [-18.501, 0.151, 21.828], [-13.656, 0.151, 21.828], [-16.214, 1.491, 21.828], [-15.671, -3.87, 21.828], [-11.37, 1.491, 21.828], [-13.928, 2.832, 21.828], [-13.385, -2.53, 21.828], [-9.084, 2.832, 21.828], [-11.642, 4.172, 21.828], [-11.098, -1.19, 21.828], [-6.797, 4.172, 21.828], [-9.355, 5.512, 21.828], [-8.812, 0.151, 21.828], [-6.525, 1.491, 21.828]]}, "run_times": ["search of a film's placings with PET-MAD (132 atoms): 132 s on 16 vCPUs (AMD EPYC).", "r²SCAN+rVV10 relaxation of a slab, 5 runs (60 to 132 atoms): 33 to 871 s each on 16 vCPUs (AMD EPYC).", "r²SCAN+rVV10 levels of a slab (132 atoms): 144 s on 16 vCPUs (AMD EPYC)."]}